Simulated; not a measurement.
{"formula": "Ca2MgO3", "space_group": "P-3m1", "property": "self-trapping of a carrier as a small polaron", "of": {"carrier": "electron"}, "method": {"name": "r²SCAN supercell at one k-point, searched from several distortions in PBEsol, with the carrier's self-interaction avoided by taking its energy from an orbital of the distorted, neutral cell and its forces from a run with a twentieth of it", "program": "VASP 6.6.1, with our DFT code for the permittivities", "known_error": "In 34 cases in oxides and halides, of which only three were free holes, it agreed with measurement on whether a carrier traps itself."}, "notes": ["A starting distortion around a single atom was calculated for Ca, and for no other element.", "The remaining notes are on the crystal's structure and ground state.", "The gap in r²SCAN is typically 20 to 30% too narrow, by our tests."], "structure": {"cell": {"a": 3.257, "c": 7.999}, "sites": [["Ca", "2d", "1/3", "2/3", 0.323], ["Mg", "1a", 0, 0, 0], ["O", "1b", 0, 0, 0.5], ["O", "2d", "1/3", "2/3", 0.8536]], "relaxed_in": "r²SCAN", "starting_structure": "a calculated one from the Open Quantum Materials Database"}, "values": {"trapping_energy_eV": 0.0}, "ground_state": {"method": "r²SCAN", "program": "our DFT code", "energy_above_hull_meV_per_atom": 80, "magnetic_order": "none"}, "notes_on_the_results": {"notes": ["The supercell has 54 atoms, and its images lie 9.8 Å apart. In that cell, at one mean-value k-point, away from Γ, VASP relaxed two starting distortions with PBEsol, in which none bound the electron, and then the likeliest of them with r²SCAN. In r²SCAN, at that k-point, the undistorted cell's lowest empty orbital is 91% on Ca and 7% on O, counting only what lies within spheres about the atoms, which would miss much of it if it is s-like.", "No self-trapped electron was found. From the likeliest starting structure it spread too far to count as localised in both functionals, even when the forces that it exerts on the atoms were artificially increased. So the trapping energy is given as 0. A large polaron, wider than the cell, isn't ruled out."]}, "run_times": {"this_property": ["Our DFT code, r²SCAN single point (6 atoms, 144 k-points): 2 s on 4 vCPUs (Intel Xeon 6975P-C).", "Our DFT code, r²SCAN DFPT Γ-point phonons, permittivity and Born charges with their ground state (6 atoms, 144 k-points, further k-points of its own for the field's response): 19 s on 4 vCPUs (AMD EPYC).", "pydefect, finite-size charge corrections: 4 s on 4 vCPUs (Intel Xeon)."]}}